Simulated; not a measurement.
{"formula": "ScMnCuSi2", "space_group": "I-4m2", "property": "relaxed structure and formation energy", "method": {"name": "r²SCAN", "program": "dft", "known_error": "On magnetic metals in our tests, it missed measured formation enthalpies by 0.08 eV per atom and volumes by 2% on average. Its competing phases and elements may have used any of our builds. Put on one zero, their energies agreed within 0.13 meV per atom in nine of ten, but about one magnetic run in fifty ended in another state."}, "notes": ["A learned potential took the relaxation's first steps, and DFT finished it. No distortion of lower symmetry was looked for, except any that an order of spins or orbitals brings, so the crystal may be unstable against one.", "The hull is built from a list of measured and predicted phases of these elements, in the same method. Most of those were relaxed by a learned potential and then loosely by DFT, which in a few left the potential's cell as it was.", "In our tests the cohesive energies of 22 transition metals missed by 0.4 eV per atom on average, and a compound carries its elements' errors in proportion.", "The states at the Fermi level are averaged over about 0.1 eV.", "The formation energy is relative to hcp Sc (ferromagnetic in r²SCAN, unlike the real metal; the moments lower that metal by about 40 meV per Sc atom), antiferromagnetic δ-Mn (lower in r²SCAN than its usual form), fcc Cu and diamond Si.", "Our list of phases has no other structure of this formula, so none was compared.", "r²SCAN can give a metal moments that are too large, or that the real one lacks, and can choose the wrong order."], "values": {"formation_energy_eV_per_atom": -0.508, "energy_above_hull_meV_per_atom": 63, "cohesive_energy_eV_per_atom": 4.61, "band_gap_eV": 0.0, "states_at_fermi_level_per_eV_per_atom": 0.5, "unenhanced_sommerfeld_coefficient_mJ_per_K2_per_mol_of_atoms": 1.17, "density_g_per_cm3": 4.84, "volume_Å3_per_atom": 15.06, "magnetic_order": "ferromagnetic", "kind_of_order_is_decided_in_this_method": true, "net_moment_μB_per_formula_unit": 3.31, "dimensions_of_bonding": 3, "is_polar": false, "nearest_neighbours_Å": {"Si–Si": 2.3, "Cu–Si": 2.38, "Mn–Si": 2.38, "Sc–Si": 2.94}, "neighbours": {"Sc": "8 Si at 2.94 Å, 4 Mn at 3.20 Å and 4 Cu at 3.20 Å", "Mn": "4 Si at 2.38 Å, 4 Cu at 2.71 Å and 4 Sc at 3.20 Å [distorted cuboctahedron]", "Cu": "4 Si at 2.38 Å, 4 Mn at 2.71 Å and 4 Sc at 3.20 Å [distorted cuboctahedron]", "Si": "1 Si at 2.30 Å, 2 Mn at 2.38 Å, 2 Cu at 2.38 Å and 4 Sc at 2.94 Å"}, "shortest_distances_of_other_pairs_Å": {"Sc–Sc": 3.83, "Mn–Mn": 3.83, "Cu–Cu": 3.83}, "lowest_mixture_of_other_formulas": [{"formula": "Sc3Cu4Si4", "space_group": "Immm", "share_of_atoms": 0.55, "formation_energy_eV_per_atom": -0.652, "structure_is_from": "the Materials Project"}, {"formula": "Mn5Si3", "space_group": "P6_3/mcm", "share_of_atoms": 0.2, "formation_energy_eV_per_atom": -0.378, "structure_is_from": "the Materials Project"}, {"formula": "MnSi", "space_group": "P2_13", "share_of_atoms": 0.15, "formation_energy_eV_per_atom": -0.332, "structure_is_from": "the Materials Project"}, {"formula": "ScSi", "space_group": "Cmcm", "share_of_atoms": 0.1, "formation_energy_eV_per_atom": -0.87, "structure_is_from": "the Materials Project"}], "energy_above_that_mixture_meV_per_atom": 63}, "structure": {"cell": {"a": 3.83, "c": 10.27}, "sites": [["Sc", "2a", 0, 0, 0], ["Mn", "2c", 0, 0.5, 0.25], ["Cu", "2d", 0, 0.5, 0.75], ["Si", "4e", 0, 0, 0.3879]], "relaxed_in": "r²SCAN", "before_relaxation": {"source": "a calculated one from the Open Quantum Materials Database", "space_group": "I-4m2", "cell": {"a": 3.808, "c": 10.202}, "sites": [["Sc", "2a", 0, 0, 0], ["Mn", "2c", 0, 0.5, 0.25], ["Cu", "2d", 0, 0.5, 0.75], ["Si", "4e", 0, 0, 0.3867]]}}, "run_times": {"relaxation_and_ground_state": ["The learned potential PET-OMat, first guess at the structure, which DFT may not use (5 atoms): 9 s on 4 vCPUs (Intel Xeon).", "r²SCAN single point, 6 runs (spin-polarised): from 9 s (5 atoms, 147 k-points) to 41 s (5 atoms, 1,728 k-points) on 4 vCPUs (Intel Xeon), summing to 2.8 min.", "r²SCAN single point, 4 runs (spin-polarised): from 7 s (10 atoms, 288 k-points, light settings) to 75 s (10 atoms, 864 k-points) on 16 vCPUs, summing to 2.4 min.", "r²SCAN relaxation (5 atoms, 512 k-points, spin-polarised, 6 steps): 42 s on 4 vCPUs (Intel Xeon).", "r²SCAN relaxation, 3 runs (spin-polarised): from 14 s (10 atoms, 240 k-points, 6 steps) to 29 s (20 atoms, 144 k-points, 5 steps) on 16 vCPUs (AMD EPYC), summing to 58 s.", "r²SCAN single point with band energies (5 atoms, 1,728 k-points, bands at 284 k-points, spin-polarised): 25 s on 16 vCPUs (Intel Xeon).", "Together these used 75 vCPU-minutes."]}}